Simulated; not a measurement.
{"formula": "Ba6Ru2ON6", "space_group": "R-3", "property": "altermagnetism and spin splitting", "method": {"name": "r²SCAN", "program": "dft", "known_error": "Its classing of a given order agreed with a second analysis for all 137 antiferromagnets in our tests, so it is as sure as the calculated order and structure."}, "notes": ["These values belong to the calculated collinear order, which may well not be the real one, and another order would have others.", "The remaining notes are on the crystal's structure and ground state.", "r²SCAN can give a metal moments that are too large, or that the real one lacks, and can choose the wrong order."], "caution": "The crystal's structure or ground state is in some doubt; see the notes after the results.", "structure": {"cell": {"a": 8.046, "c": 17.295}, "sites": [["Ba", "18f", 0.016, 0.4289, 0.7478], ["Ru", "6c", 0, 0, 0.2492], ["O", "3a", 0, 0, 0], ["N", "18f", 0.0088, 0.2301, 0.2478]], "relaxed_in": "r²SCAN", "starting_structure": "a calculated one, made by putting other elements into a structure from the Materials Project or the Crystallography Open Database and relaxing it with the learned potential PET-OMat"}, "values": {"is_altermagnet": false, "largest_spin_moment_within_a_sphere_μB": 0.56}, "ground_state": {"method": "r²SCAN", "program": "dft", "energy_above_hull_meV_per_atom": 0, "magnetic_order": "antiferromagnetic"}, "notes_on_the_results": {"notes": ["In the calculated order, spins are parallel out to 5.45 Å, and opposed in all of the Ru–Ru pairs at 5.48 Å and in all at 7.40 Å. The real crystal's pattern can be another.", "It isn't an altermagnet, since a translation takes one spin's atoms to the other's, which makes the two spins' bands the same at every k-point. None of the orders that were searched is one.", "The remaining notes are on the crystal's structure and ground state.", "The ground state's Fermi level lies about 0.2 eV below a gap of about 0.6 eV, with 2 holes between them for every 30 atoms.", "The ground state leaves out spin–orbit coupling, which is strong on Ru, and can change or remove the moments, and with them the order and any gap."]}}